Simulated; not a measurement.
{"formula": "Y6RuZn5", "space_group": "Cmmm", "property": "Bader charges", "method": {"name": "r²SCAN, with Bader's analysis of the density", "program": "our DFT code", "known_error": "In our tests on over 100 crystals, our DFT code's and VASP's mean charges of an element differed by 0.01 e in the median, and by about 0.3 e at most, in perchlorates, where our DFT code's match a calculation with all the electrons."}, "notes": ["Sites are numbered by element in the order of the structure's list, and are given only where an element's atoms differ by 0.05 e or more.", "A Bader charge is not an oxidation state: in a salt it's usually smaller, and in an alloy it also counts how the atoms share the space.", "Our own script averages the atoms' charges, and gives any maximum of the density on a bond between two like atoms of a non-metal or metalloid to those atoms.", "Electrons between the atoms, as in an electride, count as an atom's unless the density has a maximum there."], "values": {"mean_charges_e": {"Y": 1.49, "Ru": -2.25, "Zn": -1.33}, "charges_of_unlike_sites_e": {"Zn1": -1.29, "Zn2": -1.31, "Zn3": -1.38}, "mean_basin_volumes_Å3": {"Y": 17.0, "Ru": 31.3, "Zn": 26.2}}, "structure": {"cell": {"a": 4.984, "b": 14.928, "c": 7.103}, "sites": [["Y", "4k", 0, 0, 0.2404], ["Y", "8n", 0, 0.3384, 0.2441], ["Ru", "2b", 0.5, 0, 0], ["Zn", "2c", 0.5, 0, 0.5], ["Zn", "4i", 0, 0.1707, 0], ["Zn", "4j", 0, 0.1676, 0.5]], "relaxed_in": "r²SCAN", "starting_structure": "a calculated one from the Alexandria database"}, "ground_state": {"method": "r²SCAN", "program": "our DFT code", "energy_above_hull_meV_per_atom": 0, "magnetic_order": "none"}, "run_times": {"this_property": ["Our DFT code, r²SCAN single point with Bader charges (12 atoms, 320 k-points): 28 s on 4 vCPUs (AMD EPYC)."]}}